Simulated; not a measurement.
{"series": "on hydroxylated α-Al₂O₃(0001), with 15.3 bridging OH per nm²: AlBr₃ monomer loses one Br after another, the first as it arrives from the gas", "what_changes": "the number of ligands already lost", "about": "These values are gathered from the members' own records, and the series may have further members that aren't given here. A pair of members is compared in the methods that have both. The methods disagree on it if two put it in opposite orders, each by more than any stated margin, and it's otherwise too close to tell if one is within that margin. Signs are counted likewise. A percentage is null where the mean size is within the margin. Agreement between methods doesn't show that they're right.", "quantities": [{"quantity": "the barrier from the lowest earlier minimum on the surface to the saddle, in eV", "methods_and_checks": ["Plane-wave PAW DFT on slabs in the DFT code, with no zero-point terms. A learned potential proposed the structures, r²SCAN+rVV10 converged them, and any other method is a single point on those. This sort of step missed our check against measurements. Against 4 measured apparent activation energies, of silanes with silica's OH and of water with Al–CH₃, with zero-point terms added, r²SCAN+rVV10 was off by 0.27 eV on average (31% of their mean size), and too low in 2. On the same structures the error was 0.26 eV (30%) in HSE06-D3(BJ), 0.28 eV (33%) in rev-vdW-DF2, 0.48 eV (56%) in RPBE. Of 5 differences over 0.3 eV between those cases, r²SCAN+rVV10 had the right sign in 3, and was off by 0.45 eV (55%) on average. One reference was measured in supercritical CO₂, and one is our slope through two measured rates. No barrier of a metal precursor, or on a nitride, was checked. As a rough test of energies, one molecule's ligand exchanges in r²SCAN+rVV10 released this share of a whole cycle's measured heat, which includes the film's condensation: 72% for Al₂O₃. RPBE has no dispersion term, so can put a state that dispersion binds, as it does a large adsorbed molecule, far too high. The methods' agreement is therefore also counted without it."], "members": [{"member": "0", "r²SCAN+rVV10": 1.18, "HSE06-D3(BJ)": 1.23, "rev-vdW-DF2": 1.09, "RPBE": 1.09, "ωB97M-V": 1.26}, {"member": "1", "r²SCAN+rVV10": 0.42, "HSE06-D3(BJ)": 0.47, "rev-vdW-DF2": 0.39, "RPBE": 0.43, "ωB97M-V": 0.47}], "agreement": {"margin": 0.03, "all methods but RPBE": {"on_each_member's_sign": {"agree": 2, "disagree": 0}, "on_each_pair's_order": {"agree": 1, "disagree": 0}}, "all methods": {"on_each_member's_sign": {"agree": 2, "disagree": 0}, "on_each_pair's_order": {"agree": 1, "disagree": 0}}, "HSE06-D3(BJ) against r²SCAN+rVV10": {"on_each_member's_sign": {"agree": 2, "disagree": 0}, "on_each_pair's_order": {"agree": 1, "disagree": 0}, "mean_difference": 0.05, "mean_absolute_difference_as_percent_of_the_mean_size": 6.3, "mean_absolute_difference_in_changes_between_members_as_percent_of_their_mean_size": 0.0}, "rev-vdW-DF2 against r²SCAN+rVV10": {"on_each_member's_sign": {"agree": 2, "disagree": 0}, "on_each_pair's_order": {"agree": 1, "disagree": 0}, "mean_difference": -0.06, "mean_absolute_difference_as_percent_of_the_mean_size": 7.5, "mean_absolute_difference_in_changes_between_members_as_percent_of_their_mean_size": 7.9}, "ωB97M-V against r²SCAN+rVV10": {"on_each_member's_sign": {"agree": 2, "disagree": 0}, "on_each_pair's_order": {"agree": 1, "disagree": 0}, "mean_difference": 0.065, "mean_absolute_difference_as_percent_of_the_mean_size": 8.1, "mean_absolute_difference_in_changes_between_members_as_percent_of_their_mean_size": 3.9}, "RPBE against r²SCAN+rVV10": {"on_each_member's_sign": {"agree": 2, "disagree": 0}, "on_each_pair's_order": {"agree": 1, "disagree": 0}, "mean_difference": -0.04, "mean_absolute_difference_as_percent_of_the_mean_size": 6.2, "mean_absolute_difference_in_changes_between_members_as_percent_of_their_mean_size": 13.2}}}, {"quantity": "the largest rise on the whole way from the reactants to the products, any desorption included, in eV", "methods_and_checks": ["Plane-wave PAW DFT on slabs in the DFT code, with no zero-point terms. A learned potential proposed the structures, r²SCAN+rVV10 converged them, and any other method is a single point on those. This sort of step missed our check against measurements. Against 4 measured apparent activation energies, of silanes with silica's OH and of water with Al–CH₃, with zero-point terms added, r²SCAN+rVV10 was off by 0.27 eV on average (31% of their mean size), and too low in 2. On the same structures the error was 0.26 eV (30%) in HSE06-D3(BJ), 0.28 eV (33%) in rev-vdW-DF2, 0.48 eV (56%) in RPBE. Of 5 differences over 0.3 eV between those cases, r²SCAN+rVV10 had the right sign in 3, and was off by 0.45 eV (55%) on average. One reference was measured in supercritical CO₂, and one is our slope through two measured rates. No barrier of a metal precursor, or on a nitride, was checked. As a rough test of energies, one molecule's ligand exchanges in r²SCAN+rVV10 released this share of a whole cycle's measured heat, which includes the film's condensation: 72% for Al₂O₃. RPBE has no dispersion term, so can put a state that dispersion binds, as it does a large adsorbed molecule, far too high. The methods' agreement is therefore also counted without it."], "members": [{"member": "0", "r²SCAN+rVV10": 1.41, "HSE06-D3(BJ)": 1.48, "rev-vdW-DF2": 1.25, "RPBE": 1.09, "ωB97M-V": 1.37}, {"member": "1", "r²SCAN+rVV10": 0.8, "HSE06-D3(BJ)": 0.87, "rev-vdW-DF2": 0.71, "RPBE": 0.43, "ωB97M-V": 0.77}], "agreement": {"margin": 0.03, "all methods but RPBE": {"on_each_member's_sign": {"agree": 2, "disagree": 0}, "on_each_pair's_order": {"agree": 1, "disagree": 0}}, "all methods": {"on_each_member's_sign": {"agree": 2, "disagree": 0}, "on_each_pair's_order": {"agree": 1, "disagree": 0}}, "HSE06-D3(BJ) against r²SCAN+rVV10": {"on_each_member's_sign": {"agree": 2, "disagree": 0}, "on_each_pair's_order": {"agree": 1, "disagree": 0}, "mean_difference": 0.07, "mean_absolute_difference_as_percent_of_the_mean_size": 6.3, "mean_absolute_difference_in_changes_between_members_as_percent_of_their_mean_size": 0.0}, "rev-vdW-DF2 against r²SCAN+rVV10": {"on_each_member's_sign": {"agree": 2, "disagree": 0}, "on_each_pair's_order": {"agree": 1, "disagree": 0}, "mean_difference": -0.125, "mean_absolute_difference_as_percent_of_the_mean_size": 11.3, "mean_absolute_difference_in_changes_between_members_as_percent_of_their_mean_size": 11.5}, "ωB97M-V against r²SCAN+rVV10": {"on_each_member's_sign": {"agree": 2, "disagree": 0}, "on_each_pair's_order": {"agree": 1, "disagree": 0}, "mean_difference": -0.035, "mean_absolute_difference_as_percent_of_the_mean_size": 3.2, "mean_absolute_difference_in_changes_between_members_as_percent_of_their_mean_size": 1.6}, "RPBE against r²SCAN+rVV10": {"on_each_member's_sign": {"agree": 2, "disagree": 0}, "on_each_pair's_order": {"agree": 1, "disagree": 0}, "mean_difference": -0.345, "mean_absolute_difference_as_percent_of_the_mean_size": 31.2, "mean_absolute_difference_in_changes_between_members_as_percent_of_their_mean_size": 8.2}}}, {"quantity": "the reaction energy, in eV", "methods_and_checks": ["Plane-wave PAW DFT on slabs in the DFT code, with no zero-point terms. A learned potential proposed the structures, r²SCAN+rVV10 converged them, and any other method is a single point on those. This sort of step missed our check against measurements. Against 4 measured apparent activation energies, of silanes with silica's OH and of water with Al–CH₃, with zero-point terms added, r²SCAN+rVV10 was off by 0.27 eV on average (31% of their mean size), and too low in 2. On the same structures the error was 0.26 eV (30%) in HSE06-D3(BJ), 0.28 eV (33%) in rev-vdW-DF2, 0.48 eV (56%) in RPBE. Of 5 differences over 0.3 eV between those cases, r²SCAN+rVV10 had the right sign in 3, and was off by 0.45 eV (55%) on average. One reference was measured in supercritical CO₂, and one is our slope through two measured rates. No barrier of a metal precursor, or on a nitride, was checked. As a rough test of energies, one molecule's ligand exchanges in r²SCAN+rVV10 released this share of a whole cycle's measured heat, which includes the film's condensation: 72% for Al₂O₃. RPBE has no dispersion term, so can put a state that dispersion binds, as it does a large adsorbed molecule, far too high. The methods' agreement is therefore also counted without it."], "members": [{"member": "0", "r²SCAN+rVV10": -1.86, "HSE06-D3(BJ)": -2.07, "rev-vdW-DF2": -1.72, "RPBE": -0.82, "ωB97M-V": -1.93}, {"member": "1", "r²SCAN+rVV10": 0.8, "HSE06-D3(BJ)": 0.87, "rev-vdW-DF2": 0.71, "RPBE": 0.25, "ωB97M-V": 0.77}], "agreement": {"margin": 0.03, "all methods but RPBE": {"on_each_member's_sign": {"agree": 2, "disagree": 0}, "on_each_pair's_order": {"agree": 1, "disagree": 0}}, "all methods": {"on_each_member's_sign": {"agree": 2, "disagree": 0}, "on_each_pair's_order": {"agree": 1, "disagree": 0}}, "HSE06-D3(BJ) against r²SCAN+rVV10": {"on_each_member's_sign": {"agree": 2, "disagree": 0}, "on_each_pair's_order": {"agree": 1, "disagree": 0}, "mean_difference": -0.07, "mean_absolute_difference_as_percent_of_the_mean_size": 10.5, "mean_absolute_difference_in_changes_between_members_as_percent_of_their_mean_size": 10.5}, "rev-vdW-DF2 against r²SCAN+rVV10": {"on_each_member's_sign": {"agree": 2, "disagree": 0}, "on_each_pair's_order": {"agree": 1, "disagree": 0}, "mean_difference": 0.025, "mean_absolute_difference_as_percent_of_the_mean_size": 8.6, "mean_absolute_difference_in_changes_between_members_as_percent_of_their_mean_size": 8.6}, "ωB97M-V against r²SCAN+rVV10": {"on_each_member's_sign": {"agree": 2, "disagree": 0}, "on_each_pair's_order": {"agree": 1, "disagree": 0}, "mean_difference": -0.05, "mean_absolute_difference_as_percent_of_the_mean_size": 3.8, "mean_absolute_difference_in_changes_between_members_as_percent_of_their_mean_size": 1.5}, "RPBE against r²SCAN+rVV10": {"on_each_member's_sign": {"agree": 2, "disagree": 0}, "on_each_pair's_order": {"agree": 1, "disagree": 0}, "mean_difference": 0.245, "mean_absolute_difference_as_percent_of_the_mean_size": 59.8, "mean_absolute_difference_in_changes_between_members_as_percent_of_their_mean_size": 59.8}}}]}